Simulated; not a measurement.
{"series": "Crystals in P-62m with 3+3 Pd and 1+2 X in the primitive cell: Hall coefficients", "what_changes": "the element X, and at times its site or the structure's type", "about": "These values are gathered from the members' own records, and the series may have further members that aren't given here. A pair of members is compared in the methods that have both. The methods disagree on it if two put it in opposite orders, each by more than any stated margin, and it's otherwise too close to tell if one is within that margin. Signs are counted likewise. A percentage is null where the mean size is within the margin. Agreement between methods doesn't show that they're right.", "quantities": [{"quantity": "the mean weak-field Hall coefficient at 295 K, for equal mean free paths, in 1e-10 m³/C", "methods_and_checks": ["Plane-wave PAW DFT, on perfect crystals at zero pressure, some of which may really be disordered, or stable only at another pressure or temperature. The main method is r²SCAN. Every method takes the main one's 0 K lattice. The transport is semiclassical, and the scattering isn't calculated: all states are assumed to have equal paths. The mean is a third of the Hall tensor's trace, and is negative for electrons. Our Hall coefficients missed their lab check, which was fixed beforehand for equal paths. In 15 nonmagnetic compounds at room temperature, two of them silicides and none an aluminide, the main method's differed from the measured ones by a median 59%, with one sign wrong, and 5 of 14 elements' signs were wrong too. For equal times the compounds' differed by 57%, with no sign wrong. With the phonons' own scattering they differed by 39%, with no sign wrong, in the 14 that gave a value. Most of the measurements are of films or were read off figures, and three doubtful ones were left out. Other studies of three of our worst misses, which we looked for only afterwards, differ from those used by up to tenfold and lie nearer to ours, so these figures may overstate our errors up to twofold."], "members": [{"member": "Pd2Si (P-62m)", "note": "The mean Hall coefficient's sign depends on the scattering: r²SCAN's for equal paths is the opposite of that for equal times and the phonons' own scattering in r²SCAN, and so may be wrong. In r²SCAN its bands' parts of the mean Hall coefficient for equal paths nearly cancel, so unequal scattering could change even its sign.", "r²SCAN": 2.27, "PBEsol": 2.27, "LAK": 2.18, "HSE06": 2.02, "r²SCAN with spin–orbit coupling": 2.16}, {"member": "Pd2Ge (P-62m)", "note": "The mean Hall coefficient's sign depends on the scattering: r²SCAN's for equal paths is the opposite of that for equal times, and so may be wrong. In r²SCAN its bands' parts of the mean Hall coefficient for equal paths nearly cancel, so unequal scattering could change even its sign.", "r²SCAN": 2.27, "PBEsol": 2.23, "LAK": 2.23, "HSE06": 1.95, "r²SCAN with spin–orbit coupling": 2.19}, {"member": "Pd2As (P-62m)", "note": "In HSE06 the program warned of a possible lower state, with a gap or unpaired spins, though true metals can get that warning too. None was searched for. In r²SCAN its bands' parts of the mean Hall coefficient for equal paths nearly cancel, so unequal scattering could change even its sign. In r²SCAN with spin–orbit coupling the Hall tensor's terms change sharply with energy, which our row of energies may not resolve, so at 295 K it may be 10% off or more.", "r²SCAN": 0.215, "PBEsol": 0.543, "LAK": -0.195, "HSE06": 0.195, "r²SCAN with spin–orbit coupling": 0.286}], "agreement": {"margin": 0.05, "all methods": {"on_each_member's_sign": {"agree": 2, "disagree": 1}, "on_each_pair's_order": {"agree": 2, "disagree": 0, "too_close_to_tell": 1}}, "PBEsol against r²SCAN": {"on_each_member's_sign": {"agree": 3, "disagree": 0}, "on_each_pair's_order": {"agree": 2, "disagree": 0, "too_close_to_tell": 1}, "mean_difference": 0.096, "mean_absolute_difference_as_percent_of_the_mean_size": 7.7, "mean_absolute_difference_in_changes_between_members_as_percent_of_their_mean_size": 17.9}, "LAK against r²SCAN": {"on_each_member's_sign": {"agree": 2, "disagree": 1}, "on_each_pair's_order": {"agree": 2, "disagree": 0, "too_close_to_tell": 1}, "mean_difference": -0.18, "mean_absolute_difference_as_percent_of_the_mean_size": 11.4, "mean_absolute_difference_in_changes_between_members_as_percent_of_their_mean_size": 18.0}, "HSE06 against r²SCAN": {"on_each_member's_sign": {"agree": 3, "disagree": 0}, "on_each_pair's_order": {"agree": 2, "disagree": 0, "too_close_to_tell": 1}, "mean_difference": -0.197, "mean_absolute_difference_as_percent_of_the_mean_size": 12.4, "mean_absolute_difference_in_changes_between_members_as_percent_of_their_mean_size": 14.6}, "r²SCAN with spin–orbit coupling against r²SCAN": {"on_each_member's_sign": {"agree": 3, "disagree": 0}, "on_each_pair's_order": {"agree": 2, "disagree": 0, "too_close_to_tell": 1}, "mean_difference": -0.0397, "mean_absolute_difference_as_percent_of_the_mean_size": 5.5, "mean_absolute_difference_in_changes_between_members_as_percent_of_their_mean_size": 8.8}}}, {"quantity": "the mean weak-field Hall coefficient at 295 K, for equal relaxation times, in 1e-10 m³/C", "methods_and_checks": ["Plane-wave PAW DFT, on perfect crystals at zero pressure, some of which may really be disordered, or stable only at another pressure or temperature. The main method is r²SCAN. Every method takes the main one's 0 K lattice. The transport is semiclassical, and the scattering isn't calculated: all states are assumed to have equal times. The mean is a third of the Hall tensor's trace, and is negative for electrons. Our Hall coefficients missed their lab check, which was fixed beforehand for equal paths. In 15 nonmagnetic compounds at room temperature, two of them silicides and none an aluminide, the main method's differed from the measured ones by a median 59%, with one sign wrong, and 5 of 14 elements' signs were wrong too. For equal times the compounds' differed by 57%, with no sign wrong. With the phonons' own scattering they differed by 39%, with no sign wrong, in the 14 that gave a value. Most of the measurements are of films or were read off figures, and three doubtful ones were left out. Other studies of three of our worst misses, which we looked for only afterwards, differ from those used by up to tenfold and lie nearer to ours, so these figures may overstate our errors up to twofold."], "members": [{"member": "Pd2Si (P-62m)", "note": "The mean Hall coefficient's sign depends on the scattering: r²SCAN's for equal paths is the opposite of that for equal times and the phonons' own scattering in r²SCAN, and so may be wrong. In r²SCAN its bands' parts of the mean Hall coefficient for equal paths nearly cancel, so unequal scattering could change even its sign.", "r²SCAN": -0.683, "PBEsol": -0.938, "LAK": -0.528, "HSE06": -1.31, "r²SCAN with spin–orbit coupling": -0.87}, {"member": "Pd2Ge (P-62m)", "note": "The mean Hall coefficient's sign depends on the scattering: r²SCAN's for equal paths is the opposite of that for equal times, and so may be wrong. In r²SCAN its bands' parts of the mean Hall coefficient for equal paths nearly cancel, so unequal scattering could change even its sign.", "r²SCAN": -0.312, "PBEsol": -0.493, "LAK": -0.291, "HSE06": -0.436, "r²SCAN with spin–orbit coupling": -0.289}, {"member": "Pd2As (P-62m)", "note": "In HSE06 the program warned of a possible lower state, with a gap or unpaired spins, though true metals can get that warning too. None was searched for. In r²SCAN its bands' parts of the mean Hall coefficient for equal paths nearly cancel, so unequal scattering could change even its sign. In r²SCAN with spin–orbit coupling the Hall tensor's terms change sharply with energy, which our row of energies may not resolve, so at 295 K it may be 10% off or more.", "r²SCAN": 0.458, "PBEsol": 0.543, "LAK": 0.278, "HSE06": 0.343, "r²SCAN with spin–orbit coupling": 0.708}], "agreement": {"margin": 0.05, "all methods": {"on_each_member's_sign": {"agree": 3, "disagree": 0}, "on_each_pair's_order": {"agree": 3, "disagree": 0}}, "PBEsol against r²SCAN": {"on_each_member's_sign": {"agree": 3, "disagree": 0}, "on_each_pair's_order": {"agree": 3, "disagree": 0}, "mean_difference": -0.117, "mean_absolute_difference_as_percent_of_the_mean_size": 35.9, "mean_absolute_difference_in_changes_between_members_as_percent_of_their_mean_size": 29.8}, "LAK against r²SCAN": {"on_each_member's_sign": {"agree": 3, "disagree": 0}, "on_each_pair's_order": {"agree": 3, "disagree": 0}, "mean_difference": -0.00133, "mean_absolute_difference_as_percent_of_the_mean_size": 24.5, "mean_absolute_difference_in_changes_between_members_as_percent_of_their_mean_size": 29.4}, "HSE06 against r²SCAN": {"on_each_member's_sign": {"agree": 3, "disagree": 0}, "on_each_pair's_order": {"agree": 3, "disagree": 0}, "mean_difference": -0.289, "mean_absolute_difference_as_percent_of_the_mean_size": 59.6, "mean_absolute_difference_in_changes_between_members_as_percent_of_their_mean_size": 44.9}, "r²SCAN with spin–orbit coupling against r²SCAN": {"on_each_member's_sign": {"agree": 3, "disagree": 0}, "on_each_pair's_order": {"agree": 3, "disagree": 0}, "mean_difference": 0.0287, "mean_absolute_difference_as_percent_of_the_mean_size": 31.7, "mean_absolute_difference_in_changes_between_members_as_percent_of_their_mean_size": 38.3}}}, {"quantity": "the transverse magnetoresistance at 295 K, in 10 T and for a path of 10 nm, in %", "methods_and_checks": ["Plane-wave PAW DFT, on perfect crystals at zero pressure, some of which may really be disordered, or stable only at another pressure or temperature. The main method is r²SCAN. Every method takes the main one's 0 K lattice. The transport is semiclassical, and the scattering isn't calculated: all states are assumed to have equal paths. It's a mean over three axes at right angles, and has no lab check."], "members": [{"member": "Pd2Si (P-62m)", "r²SCAN": 1.9, "PBEsol": 1.8, "LAK": 1.9, "HSE06": 1.8, "r²SCAN with spin–orbit coupling": 1.7}, {"member": "Pd2Ge (P-62m)", "r²SCAN": 2.4, "PBEsol": 2.4, "LAK": 2.4, "HSE06": 2.3, "r²SCAN with spin–orbit coupling": 2.3}, {"member": "Pd2As (P-62m)", "note": "In HSE06 the program warned of a possible lower state, with a gap or unpaired spins, though true metals can get that warning too. None was searched for.", "r²SCAN": 2.0, "PBEsol": 1.9, "LAK": 2.0, "HSE06": 1.9, "r²SCAN with spin–orbit coupling": 2.1}], "agreement": {"margin": 0.01, "all methods": {"on_each_member's_sign": {"agree": 3, "disagree": 0}, "on_each_pair's_order": {"agree": 3, "disagree": 0}}, "PBEsol against r²SCAN": {"on_each_member's_sign": {"agree": 3, "disagree": 0}, "on_each_pair's_order": {"agree": 3, "disagree": 0}, "mean_difference": -0.0667, "mean_absolute_difference_as_percent_of_the_mean_size": 3.2, "mean_absolute_difference_in_changes_between_members_as_percent_of_their_mean_size": 20.0}, "LAK against r²SCAN": {"on_each_member's_sign": {"agree": 3, "disagree": 0}, "on_each_pair's_order": {"agree": 3, "disagree": 0}, "mean_difference": 0.0, "mean_absolute_difference_as_percent_of_the_mean_size": 0.0, "mean_absolute_difference_in_changes_between_members_as_percent_of_their_mean_size": 0.0}, "HSE06 against r²SCAN": {"on_each_member's_sign": {"agree": 3, "disagree": 0}, "on_each_pair's_order": {"agree": 3, "disagree": 0}, "mean_difference": -0.1, "mean_absolute_difference_as_percent_of_the_mean_size": 4.8, "mean_absolute_difference_in_changes_between_members_as_percent_of_their_mean_size": 0.0}, "r²SCAN with spin–orbit coupling against r²SCAN": {"on_each_member's_sign": {"agree": 3, "disagree": 0}, "on_each_pair's_order": {"agree": 3, "disagree": 0}, "mean_difference": -0.0667, "mean_absolute_difference_as_percent_of_the_mean_size": 6.3, "mean_absolute_difference_in_changes_between_members_as_percent_of_their_mean_size": 60.0}}}]}